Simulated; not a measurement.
{"what": "Modifying a surface, as before an etch: added O, on bare Pt(111)", "coverage": "6 O atoms in the cell, which is 7.5 per nm², or 1/2 for each (1×1) cell of the unreconstructed face", "series": "The coverage changes, through 1, 3, 4, 6, 9, 12, 18 and 24 in the cell.", "method": "Plane-wave PAW DFT in our DFT code, with a smooth cutoff centred on 570 eV, a shifted 4×4 mesh, a dipole correction, and Gaussian smearing of 0.2 eV, extrapolated to zero. Slabs and gases were relaxed in r²SCAN+rVV10. RPBE and rev-vdW-DF2 are single points on the r²SCAN+rVV10 structures and lattice, and of those only rev-vdW-DF2 has dispersion. The cell keeps the untreated lattice, so a modified layer can be strained. Energies have no zero-point, thermal or spin–orbit terms, and none is a barrier. Each slab's energy had a search for lower electronic states, spin-polarised ones included. Each gas is the lowest of a few shapes, in each functional's own lowest spin, which needn't be the measured ground state.", "starting_surface": "Pt₆₀, over 80.1 Å². The slab was cut from the bulk crystal, with 5 atomic layers. The lowest 2 are held at the bulk's places.", "search": "Basin hopping with short anneals, on the learned potentials PET-MAD-XS and PET-MAD-S (1.6), which have no spin, tried 9,824 structures, with the added atoms on the surface, in its bonds and beneath it. From the lowest, 200 more were tried on another learned potential. The lowest structures on like materials were also tried here, first on a learned potential. The surface's own atoms could move, but none was added or lost. A structure didn't count if a molecule had come off, if two like added atoms had bonded, if one lay among the held atoms, or if it stood over 6 Å above the starting top. DFT calculated 20 of them and relaxed 11, with PET-MAD-S choosing the optimiser's steps. 1 other went uncalculated, for want of time. The lowest in this cell needn't be the real surface's form, nor one that it can reach.", "known_errors": "This kind's check against measurements passed for structures, and missed for energies and levels. In r²SCAN+rVV10, 25 bond lengths of adatoms on metals, Si and Ge were off by a mean 1.3% (0.03 Å), and the commonest site was right in all 30 layers, though for I on Ni(100) the lowest structure was a rebuilt one, and not the measured overlayer. It overbound H, O, Cl and I on metals by a mean 12% of the bond to the free atom (0.41 eV in 14 cases, against a mark of 8%), and by 28% in the four with a halogen. On those 14, rev-vdW-DF2 erred by 12% and RPBE by 5%. They take the lowest calculated coverage, which can be below the measured one. In r²SCAN+rVV10, eight changes of a work function, ionisation energy or electron affinity were off by a mean 38% (0.51 eV, against a mark of 25%), and 11 of 12 measured signs were right. The largest error was 87% (2.6 eV), for O on diamond, where the search found a rebuilt layer that the real surface needn't have. Against nine measured enthalpies of reactions among main-group gases, the bare electronic energies were off by a mean 2% (0.16 eV) in r²SCAN+rVV10, 8% in RPBE, 5% in rev-vdW-DF2 and 2% in HSE06. Against four of tungsten's fluorides, which also lack spin–orbit coupling, r²SCAN+rVV10 overbound by a mean 7% (0.9 eV). Removal energies haven't been checked against measurements, and aren't etch rates. They can jump by several eV between coverages, with how well the hole heals. Of about 1,600 whose remaining atoms another calculation also reached, a fifth were over 10% lower with the rest in its lowest known form. RPBE's removal energies can be far below the others'. In one test each on Si, TiN and HfO₂, relaxing the slabs in RPBE at its own volume raised them by 1, 5 and 19% (up to 0.65 eV), which closed under a fifth of that difference. A second search, twice as hard and from another seed, ended over 0.05 eV a cell above or below the first in 3 of 78 plain overlayers, and in 33 of 76 rebuilt layers. Those 33 differed by a median 3% of the mean reaction energy (0.04 eV), and four by over 10%. On the same structures and one k-point, VASP differed from our DFT code by a mean 0.7% in both 173 reaction energies (0.01 eV) and 100 removal energies (0.03 eV). Lower structures can still have been missed. A rebuilt layer's shift of levels depends on the structure that its search ended in, which all the methods share. In 76 such layers a second search moved it by a mean 22% (0.24 eV) in r²SCAN+rVV10, and by up to 2 eV, with a change of sign. It moved 78 plain overlayers' shifts by a mean 4%, and seven of those by 0.05 to 0.5 eV.", "doubts": ["Some of these results are doubtful; see the notes after them."], "lowest_structure_in_r²SCAN+rVV10": "Back bonds broken in the cell: 8. Added atoms that lie beneath a neighbour: 0. Atoms other than H, N, O, S and halogens that lie over 1.2 Å from the starting places that they best match: 2 Pt (up to 1.5 Å; 1 lifted by over 1.5 Å, and at most 1.5).", "reaction_energies_eV (negative is downhill)": [{"reaction": "1/2 O₂(g) → O(surface)", "mean_from_the_starting_surface": {"r²SCAN+rVV10": -1.09, "RPBE": -0.61, "rev-vdW-DF2": -1.04}, "methods_on_its_sign": "they agree", "mean_from_4_to_6_in_the_cell": {"r²SCAN+rVV10": -0.83, "RPBE": -0.59, "rev-vdW-DF2": -0.85}}, {"reaction": "O(g) → O(surface)", "mean_from_the_starting_surface": {"r²SCAN+rVV10": -3.92, "RPBE": -3.51, "rev-vdW-DF2": -4.12}, "methods_on_its_sign": "they agree"}, {"reaction": "H₂O(g) → O(surface) + H₂(g)", "mean_from_the_starting_surface": {"r²SCAN+rVV10": 1.39, "RPBE": 1.75, "rev-vdW-DF2": 1.39}, "methods_on_its_sign": "they agree"}], "taking_off_an_atom": {"about": "The energy to take one atom of the surface into the gas, alone or with ligands from within 5 Å. PET-MAD-S ranked up to 12 unlike atoms that have enough within that reach, mostly with only their own and the nearest others, and DFT relaxed what the easiest of those left behind. That had no further search, so each value is an upper bound on its reaction's energy in this cell. A lone atom was taken from a modified site. Bonds and moves are net changes, since a like atom can drop into the hole. Only these products were tried.", "from_this_surface": [{"leaves_as": "Pt(g)", "its_unpaired_electrons_in_r²SCAN+rVV10": 2, "energy_eV": {"r²SCAN+rVV10": 6.65, "RPBE": 4.84, "rev-vdW-DF2": 6.22}, "methods_on_the_sign": "they agree", "bonds_cut": {"Pt–Pt": 5, "Pt–O": 2}, "atoms_tried": 10, "largest_move_of_the_rest_Å": 0.21, "doubts": ["Some of these results are doubtful; see the notes after them."], "notes_on_the_results": {"doubts": ["It's magnetic in r²SCAN+rVV10 (1.0 μB over all atoms) but hardly or not at all in RPBE, so that may be r²SCAN's known excess of magnetism."]}}, {"leaves_as": "PtO₂(g)", "its_unpaired_electrons_in_r²SCAN+rVV10": 0, "energy_eV": {"r²SCAN+rVV10": 5.05, "RPBE": 2.57, "rev-vdW-DF2": 4.11}, "methods_on_the_sign": "they agree", "bonds_cut": {"Pt–Pt": 5, "Pt–O": 4}, "net_bonds_gained_by_the_rest": {"Pt–Pt": 5, "Pt–O": -1}, "its_ligands": "It had 2 of its 2 ligands already.", "atoms_tried": 12, "largest_move_of_the_rest_Å": 1.56, "with_the_rest_in_its_lowest_known_form": {"about": "Another calculation reached a lower structure of the remaining atoms, by taking Pt off the surface with added O (4 in the cell). Getting there from this one may take several hops, which weren't calculated.", "energy_eV": {"r²SCAN+rVV10": 4.22, "RPBE": 2.02, "rev-vdW-DF2": 3.39}}}], "from_the_starting_surface": [{"leaves_as": "Pt(g)", "its_unpaired_electrons_in_r²SCAN+rVV10": 2, "energy_eV": {"r²SCAN+rVV10": 7.4, "RPBE": 5.82, "rev-vdW-DF2": 7.03}, "methods_on_the_sign": "they agree", "bonds_cut": {"Pt–Pt": 9}, "atoms_tried": 1, "largest_move_of_the_rest_Å": 0.11, "doubts": ["Some of these results are doubtful; see the notes after them."], "notes_on_the_results": {"doubts": ["It's magnetic in r²SCAN+rVV10 (11.0 μB over all atoms) but hardly or not at all in RPBE, so that may be r²SCAN's known excess of magnetism."]}}]}, "the_modified_layer": {"about": "All in r²SCAN+rVV10, as means over each group. For the surface's own atoms, two numbers are the values before and after the modification. Bonds are judged by distance. A back bond joins two of the starting surface's atoms, other than H and terminal groups, and counts as broken once it's 25% longer or another atom has gone into it. ICOHP (more negative for a stronger covalent bond, and not a bond energy) and the bond order ICOBI come from our DFT code's own, still provisional projection, and compare only between bonds of the same elements. Bader's charges are left out where their basins are in doubt. Löwdin's depend on the projection, and show only trends.", "added_atoms": [{"atoms": "5 O, bonded to 3 Pt", "height_over_those_Å": 0.74, "Bader_charge_e": -0.8, "Löwdin_charge_e": -0.67, "O–Pt": {"length_Å": 2.006, "range_Å": [1.95, 2.05], "ICOHP_eV": -3.43, "ICOBI": 0.44}}, {"atoms": "1 O, bonded to 2 Pt", "height_over_those_Å": 1.03, "Bader_charge_e": -0.71, "Löwdin_charge_e": -0.62, "O–Pt": {"length_Å": 1.922, "ICOHP_eV": -4.49, "ICOBI": 0.59}}], "lowest_and_highest_added_atom_over_the_starting_top_Å": [1.29, 1.77], "mean_distance_to_the_nearest_like_added_atom_Å": {"O": 2.65}, "the_surface's_atoms": [{"atoms": "7 Pt, bonded to 1 O of the added atoms", "rise_Å": -0.05, "Bader_charge_e": [-0.05, 0.27], "change_of_Löwdin_charge_e": 0.3, "size_of_the_Hirshfeld_moment_μB": [0.18, 0], "back_bonds_an_atom": {"before": 9.0, "kept": 8.7, "broken": 0.3}, "kept_back_bonds": {"to": "Pt", "length_Å": [2.782, 2.804], "ICOHP_eV": [-1.08, -1.0], "ICOBI": [0.183, 0.172]}}, {"atoms": "1 Pt, bonded to 2 O of the added atoms", "rise_Å": 0.59, "Bader_charge_e": [-0.06, 0.52], "change_of_Löwdin_charge_e": 0.46, "size_of_the_Hirshfeld_moment_μB": [0.18, 0], "back_bonds_an_atom": {"before": 9.0, "kept": 9.0}, "kept_back_bonds": {"to": "Pt", "length_Å": [2.782, 2.975], "ICOHP_eV": [-1.08, -0.68], "ICOBI": [0.184, 0.136]}}, {"atoms": "1 Pt, bonded to 4 O of the added atoms", "rise_Å": 1.48, "Bader_charge_e": [-0.06, 1.08], "change_of_Löwdin_charge_e": 0.86, "size_of_the_Hirshfeld_moment_μB": [0.18, 0], "back_bonds_an_atom": {"before": 9.0, "kept": 6.0, "broken": 3.0}, "kept_back_bonds": {"to": "Pt", "length_Å": [2.776, 3.133], "ICOHP_eV": [-1.17, -0.11], "ICOBI": [0.203, 0.056]}}, {"atoms": "1 lifted Pt, bonded to 4 O of the added atoms", "rise_Å": 1.51, "Bader_charge_e": [-0.06, 1.15], "change_of_Löwdin_charge_e": 0.95, "size_of_the_Hirshfeld_moment_μB": [0.18, 0], "back_bonds_an_atom": {"before": 9.0, "kept": 4.0, "broken": 5.0}, "kept_back_bonds": {"to": "Pt", "length_Å": [2.776, 3.042], "ICOHP_eV": [-1.17, -0.16], "ICOBI": [0.203, 0.072]}}], "broken_back_bonds_in_the_cell": 8, "the_cell's_net_and_summed_absolute_moments_μB": {"before": [14.55, 14.5]}}, "levels_eV": {"work_function_before_and_after": {"r²SCAN+rVV10": [5.79, 6.3], "RPBE": [5.5, 5.91], "rev-vdW-DF2": [5.93, 6.32]}, "its_change": {"r²SCAN+rVV10": 0.51, "RPBE": 0.41, "rev-vdW-DF2": 0.39}}, "other_structures": {"others_that_r²SCAN+rVV10_relaxed_to_within_0.01_to_0.2_eV_a_cell": 6, "some_with_other_sites_or_bonds (which needn't be the next lowest)": [{"r²SCAN+rVV10_energy_above_this_one_eV_a_cell": 0.17, "added_atoms": "6 O bonded to 3 Pt, in an fcc hollow. Broken bonds of the surface's own: 0."}]}, "structure": {"about": "Relaxed in r²SCAN+rVV10, in Cartesian Å, and without its 36 deepest atoms.", "cell": [[9.615, 0.0, 0.0], [-4.807, 8.327, 0.0], [0.0, 0.0, 29.0]], "added": ["O 1.45 7.70 12.82", "O 3.66 6.03 12.77", "O 6.18 4.40 12.57", "O 2.22 3.87 12.52", "O 4.81 2.25 12.50", "O -0.23 5.53 12.35"], "others": ["Pt 1.69 5.82 12.56", "Pt 4.20 4.13 12.52", "Pt 6.62 2.64 11.63", "Pt 1.59 2.70 11.04", "Pt -0.73 1.35 11.03", "Pt 6.48 0.03 11.02", "Pt 3.95 1.25 11.02", "Pt -0.80 4.07 11.02", "Pt 4.05 6.91 11.01", "Pt -3.21 8.29 11.00", "Pt 6.37 5.56 10.96", "Pt -0.80 6.89 10.95", "Pt 3.22 5.50 8.86", "Pt 3.26 2.81 8.86", "Pt 5.59 4.12 8.84", "Pt -1.61 2.80 8.83", "Pt 5.67 1.40 8.83", "Pt 0.84 4.21 8.82", "Pt 0.88 6.91 8.80", "Pt -1.53 8.33 8.79", "Pt 3.26 8.32 8.78", "Pt 0.86 1.45 8.77", "Pt -3.98 6.92 8.75", "Pt -1.60 5.55 8.70"]}, "notes_on_the_results": {"doubts": ["Of the starting surface: It's magnetic in r²SCAN+rVV10 (14.5 μB over all atoms) but hardly or not at all in RPBE, so that may be r²SCAN's known excess of magnetism."]}, "run_times": ["r²SCAN+rVV10 relaxation of the starting surface in our DFT code, with other functionals' single points (60 atoms): 2,117 s on 16 vCPUs (AMD EPYC).", "r²SCAN+rVV10 relaxations of a gas in our DFT code, with other functionals' single points, 6 runs (1 to 3 atoms): 29 to 1,999 s each on 8 vCPUs (AMD EPYC).", "relaxations with the treatment undone, on the learned potential PET-MAD-S (1.6): 34 s on 32 vCPUs (AMD EPYC).", "r²SCAN+rVV10 relaxations of the surfaces that products leave behind, in our DFT code, with other functionals' single points, 2 runs (59 to 65 atoms): 1,170 to 4,009 s each on 32 vCPUs (AMD EPYC).", "basin hopping on the learned potentials PET-MAD-XS and PET-MAD-S (1.6), 2 runs (66 atoms): 526 to 808 s each on 16 vCPUs (AMD EPYC, Intel Xeon).", "random changes to structures, with no calculation: 9 s on 4 vCPUs (AMD EPYC).", "relaxations with a learned potential, and not DFT, 2 runs (66 atoms): 1 to 14 s each on one shared H100.", "r²SCAN+rVV10 relaxations of a coverage's candidates in our DFT code, with other functionals' single points, 2 runs (66 atoms): 2,574 to 16,808 s each on 32 vCPUs (AMD EPYC, AMD EPYC 9755)."]}